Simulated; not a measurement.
{"formula": "HoCr4Al8", "space_group": "I4/mmm", "property": "phonon-limited electrical resistivity", "method": {"name": "An attempt at harmonic phonons and their coupling to each spin's electrons by linear response in PBEsol, without spin–orbit coupling, and then at the Boltzmann equation with the spins held as they came out, whose result our own script scales to the converged plasma energies", "program": "our DFT code"}, "notes": ["Magnons and disorder of the spins are left out. They add to the resistivity and mix the two spins' currents, the more so the nearer the ordering temperature is, which isn't calculated here. The 4f electrons of Ho are held in the core, so their moments neither scatter the carriers here nor count in telling which spin is the majority.", "These numbers are for spins that are held in order, which can itself make directions differ. If the real crystal orders only below 300 K, or not at all, then at 300 K its current isn't polarised, and any disordered moments may scatter more than the phonons do.", "It's in PBEsol since we don't run r²SCAN's linear response on magnets.", "The remaining notes are on the crystal's structure and ground state.", "Ho is calculated as trivalent, with its 4f electrons held in the core, so their moment and levels are left out. Its PAW file is pslibrary's, regenerated with an added f projector that was set by agreement with VASP.", "r²SCAN can give a metal moments that are too large, or that the real one lacks, and can choose the wrong order."], "caution": "Some of these results are doubtful; see the notes after them.", "structure": {"cell": {"a": 8.995, "c": 5.184}, "sites": [["Ho", "2a", 0, 0, 0], ["Cr", "8f", 0.25, 0.25, 0.25], ["Al", "8i", 0.3483, 0, 0], ["Al", "8j", 0.275, 0.5, 0]], "relaxed_in": "r²SCAN", "starting_structure": "a calculated one from the Materials Project"}, "values": {"resistivity_300K_microohm_cm": null}, "ground_state": {"method": "r²SCAN", "program": "our DFT code", "energy_above_hull_meV_per_atom": 0, "magnetic_order_without_4f_moments": "antiferromagnetic"}, "notes_on_the_results": {"notes": ["No value is given. PBEsol loses or turns 45% of its moments, so the response would be of another state than the ground state's. Either state may be the real one.", "The run's numbers follow all the same. They may be far off.", "Our DFT code relaxed the crystal again in PBEsol, starting from the ground state's magnetic order, where its volume is 5.8% smaller. The moments within its atoms' spheres are 45% below the ground state's. Linear response gave its harmonic phonons and their coupling to each spin's electrons, on a mesh that stands for a supercell 13 Å wide.", "With the spins held as they came out, the Boltzmann equation gives a perfect crystal 130 μΩ cm from phonons at 300 K, as the inverse of its mean conductivity. It is 96.4 in the plane of a and b, and 423 along c. The mean free path, weighted by the current, is 2.22 nm. That is so short that a real crystal's resistivity would begin to saturate.", "Carriers, in PBEsol: those of each spin have a plasma energy of 1.50 eV and 0.34 states per eV per atom, with λ = 0.54 and λ_tr = 0.53. λ_tr counts each collision by how much it turns the current.", "The two spins conduct alike along every direction, so the current isn't polarised.", "By Drude's formula, the resistivity is scaled from the plasma energies on the Fermi surface's mesh to the converged ones. On half as many points along each axis of that mesh, it differs by up to 7%. For any spin that carries much of the current, the full mesh's density of states is within 3% of the converged one. The phonons' own mesh wasn't refined. At q = (0.5, 0, 0), q = (0.5, 0, 0.5), q = (0.5, 0.5, 0) and q = (0.5, 0.5, 0.5) in the reciprocal axes of the cell that is given, where a distortion would double the magnetic cell, the phonons are merely interpolated, so an instability there could be missed."], "on_the_method": {"known_error": "It leaves out magnons and disorder of the spins, and in our tests it gave 0.24 to 0.79 times the measured resistivities of seven magnets that are ordered at 300 K, and Fe's current a polarisation of 21%, against 77% measured in a film (arXiv:2412.20531), but no crystal in those tests has 4f moments. Those runs had passed the checks that this one failed."}}, "run_times": {"this_property": ["Our DFT code, PBEsol single point (26 atoms, 24 k-points, spin-polarised): 35 s on 4 vCPUs (Intel Xeon).", "Our DFT code, PBEsol single point (26 atoms, 250 k-points, spin-polarised): 22 s on 16 vCPUs (AMD EPYC).", "Our DFT code, PBEsol relaxation (26 atoms, 90 k-points, spin-polarised, 5 steps): 2.0 min on 16 vCPUs (Intel Xeon).", "Our DFT code, PBEsol DFPT electron–phonon coupling with its ground state and Boltzmann resistivity (26 atoms, 108 k-points, 4-point q-mesh, 2,048-point fine k- and q-mesh, spin-polarised): 1.8 h on 60 vCPUs (Intel Xeon).", "Together these used 111 vCPU-hours."]}}